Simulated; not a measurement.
{"formula": "Ba3Ru(CN)3", "space_group": "P6_3/m", "property": "electron–phonon coupling and superconductivity", "method": {"name": "An attempt at harmonic phonons and their coupling to the electrons by linear response in r²SCAN, without spin–orbit coupling, and then at the isotropic Eliashberg equations, with an assumed μ* of 0.13, the conventional value (arXiv:cond-mat/9604124), which we take at the phonons' root mean square energy", "program": "dft"}, "notes": ["The DFT code relaxed the crystal again in r²SCAN, where its volume is the same. Linear response gave its harmonic phonons and their coupling to the electrons, on a mesh that stands for a supercell 12 Å wide. The electrons' smearing of 0.4 eV, with which the phonons were calculated, can hide a weak charge-density wave. For the sums over the Fermi surface, the phonons and their coupling were interpolated onto a much denser mesh."], "caution": "Some of these results are doubtful; see the notes after them.", "values": {"electron_phonon_coupling_lambda": null, "superconducting_temperature_K": null}, "structure": {"cell": {"a": 9.286, "c": 5.777}, "sites": [["Ba", "6h", 0.3827, 0.0745, 0.25], ["Ru", "2c", "1/3", "2/3", 0.25], ["C", "6h", 0.1455, 0.697, 0.25], ["N", "6h", 0.0234, 0.716, 0.25]], "relaxed_in": "r²SCAN", "starting_structure": "a guess, made by putting other elements into another crystal's structure, and relaxing or resizing it with learned potentials"}, "ground_state": {"method": "r²SCAN", "program": "dft", "energy_above_hull_meV_per_atom": 0, "magnetic_order": "none"}, "notes_on_the_results": {"notes": ["No value is given. It is a semimetal or a poor metal, with a plasma energy of 1.5 eV in r²SCAN, whose few carriers depend too much on the functional and the mesh.", "The run's numbers follow all the same. They may be far off.", "Coupling: λ = 0.32, with 0.20 states per eV per atom at r²SCAN's Fermi level. The phonons that couple have a logarithmic mean of 10.2 meV and a root mean square of 42.7 meV, so λ⟨ω²⟩ = 583 meV². That product goes inversely as the mass of the atoms that move, so it weighs light atoms most, and compares the strength of scattering only between crystals of like masses. The highest phonon is 216.9 meV.", "Phonons under 9.8 meV give half of λ. By wavevector, the 26% of the zone that couples most strongly gives half. The three lowest of the 60 branches give 25%. By the atoms that move, Ba gives 0.20, Ru gives 0.03, C gives 0.03 and N gives 0.06.", "Transition: the isotropic Eliashberg equations give none down to 0.1 K with an assumed repulsion of μ* = 0.13, and 0.11 K with 0.10.", "The coupling makes the electrons 1 + λ = 1.32 times as heavy, and with that their heat capacity over the temperature is γ = 6.19 mJ/(mol K²) per formula unit. The bands alone give a plasma energy of E = 1.5 eV and a Fermi speed of v = 0.30 × 10⁶ m/s, in the mean over directions. With no isotropic transition, no gap, penetration depth or coherence length is given.", "With an eighth of the points on the mesh for the Fermi surface, λ comes out within 1%. The full mesh's density of states is within 3% of the converged one. The phonons' own mesh wasn't refined."], "on_the_method": {"known_error": "In our tests on 39 superconductors it gave 0.3 to 5.5 times the measured transition temperature, and typically 1.3 times, on 20 its λ was typically 1.5 times the value inferred from experiment, and a few metals that hardly superconduct, or don't, got transitions of up to 12 K. Those runs had passed the checks that this one failed."}}, "run_times": {"this_property": ["r²SCAN single point (20 atoms, 36 k-points): 16 s on 4 vCPUs (Intel Xeon).", "r²SCAN single point (20 atoms, 243 k-points): 4 s on 16 vCPUs (AMD EPYC).", "r²SCAN relaxation (20 atoms, 112 k-points, 4 steps): 23 s on 16 vCPUs (Intel Xeon).", "r²SCAN DFPT electron–phonon coupling with its ground state, Boltzmann resistivity and Eliashberg equations (20 atoms, 6×6×6 k-mesh, 2×2×2 q-mesh, 14×14×14 fine k- and q-mesh): 17 min on 60 vCPUs (AMD EPYC).", "Together these used 17 vCPU-hours."]}}